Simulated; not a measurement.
{"formula": "HfNbSi2P2", "space_group": "P4mm", "property": "plasma frequency and Fermi velocity", "method": {"name": "r²SCAN", "program": "The DFT code and BoltzTraP2 26.3.1", "known_error": "In our tests on 28 metals, its plasma frequencies missed the measured ones by 13% in the median and were mostly too high, most of all in the magnets Fe and FeSn, at 1.7 and 2.6 times the measured."}, "notes": ["BoltzTraP2 interpolated the bands from 216 irreducible k-points. The sums over the Fermi surface are at 300 K, without spin–orbit coupling. The plasma frequency is Drude's, unscreened. All electrons are taken to have one mean free path λ, which isn't calculated. Correlations that make electrons heavier are left out."], "structure": {"cell": {"a": 3.466, "c": 7.946}, "sites": [["Hf", "1a", 0, 0, 0], ["Nb", "1b", 0.5, 0.5, 0.4623], ["Si", "2c", 0.5, 0, 0.7228], ["P", "1a", 0, 0, 0.3408], ["P", "1b", 0.5, 0.5, 0.125]], "relaxed_in": "r²SCAN", "starting_structure": "a calculated one from the Open Quantum Materials Database"}, "values": {"plasma_frequency_eV": 3.92, "rms_fermi_velocity_1e5_m_per_s": 6.34, "resistivity_times_mean_free_path_1e-16_ohm_m2": 21.3, "lowest_plasma_frequency_eV": 2.15, "highest_plasma_frequency_eV": 4.56, "resistivity_times_mean_free_path_along_best_axis_1e-16_ohm_m2": 16.0, "resistivity_times_mean_free_path_along_worst_axis_1e-16_ohm_m2": 63.0}, "ground_state": {"method": "r²SCAN", "program": "dft", "energy_above_hull_meV_per_atom": 78, "magnetic_order": "none"}, "notes_on_the_results": {"notes": ["The plasma frequency is 4.56 eV in the ab plane and 2.15 along c, with a root mean square of 3.92. On their own k-mesh, these sums have 0.23 states per eV and atom at the Fermi level.", "The resistivity times λ is 16.0 × 10⁻¹⁶ Ω m² in the ab plane and 63.0 along c, with a harmonic mean of 21.3."]}, "run_times": {"this_property": ["r²SCAN single point with band energies, 3 runs (6 atoms, 486 k-points): from 15 s (bands at 90 k-points) to 24 s (bands at 320 k-points) on 4 vCPUs (AMD EPYC), summing to 62 s.", "BoltzTraP2, band interpolation and Boltzmann transport, 2 runs (6 atoms, 4 bands): 5 s (90 irreducible k-points) and 6 s (216 irreducible k-points) on 4 vCPUs (AMD EPYC).", "Together these used 4.9 vCPU-minutes."]}}